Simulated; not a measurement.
{"formula": "Sb(SeO3)F", "space_group": "P2_1/m", "property": "orbital make-up of the electronic states", "method": {"name": "r²SCAN+rVV10, with Löwdin's projections of the states", "program": "our DFT code", "known_error": "In our tests on 61 crystals, our DFT code and VASP agreed within 0.05 eV on a centre and 1 point on a share nine times in ten, but another choice of orbitals often changes a share by 10 to 60% of itself, and typically moves a centre by 0.1 eV, or by 0.3 for an early metal's d and 0.7 for a metal's p."}, "notes": ["Our DFT code projects the states on free atoms' orbitals, made orthogonal by Löwdin's method, and our own script averages over energy, so counts and shares are approximate.", "A shell's centre is the mean energy of the middle 80% of its filled states, over all its element's atoms, and its marks are the means around their 10% and 90% points. Its count includes its share of the bonds, so a formally empty shell has one too.", "What a shell has below the lowest energy that is counted, as in the 2s bands of N, O and F, is left out, so its count can be short.", "Energies are from the valence-band top, and states are counted down to −12 eV, or −17 for Sb 5s. A shell may have gaps between its marks, so its centre is a mean and needn't be a level. Weight in a distant band can pull a mark far out, and the centre too.", "The shares of the highest filled and the lowest empty state are means over any states that are degenerate with them. Those within 0.3 eV can differ, since a flatter band nearby can outweigh that state.", "The rest of the states lies in shells that aren't named, such as most elements' outer s, or in no orbital, as between the atoms.", "These states are calculated without spin–orbit coupling, which would split Sb 5p and Se 4p.", "The remaining notes are on the crystal's structure and ground state.", "The gap in r²SCAN+rVV10 is typically 20 to 30% too narrow, by our tests."], "structure": {"cell": {"a": 4.439, "b": 6.844, "c": 6.535, "beta": 100.81}, "sites": [["Sb", "2e", 0.152, 0.25, 0.3465], ["Se", "2e", 0.8163, 0.25, 0.8412], ["O", "2e", 0.1451, 0.25, 0.0339], ["O", "4f", 0.0944, 0.5665, 0.3112], ["F", "2e", 0.7015, 0.25, 0.2707]], "relaxed_in": "r²SCAN+rVV10", "starting_structure": "a calculated one, made by putting other elements into a structure from the Materials Project or the Crystallography Open Database and relaxing it with the learned potential PET-OMat"}, "values": {"filled_shells": {"Sb 5s": {"electrons_per_atom": 1.6, "centre_eV": -5.62, "lower_mark_eV": -10.1, "upper_mark_eV": -0.4}, "Sb 5p": {"electrons_per_atom": 1.3, "centre_eV": -4.12, "lower_mark_eV": -7.3, "upper_mark_eV": -0.7}, "Se 4p": {"electrons_per_atom": 2.1, "centre_eV": -5.16, "lower_mark_eV": -7.4, "upper_mark_eV": -1.5}, "O 2p": {"electrons_per_atom": 4.9, "centre_eV": -3.12, "lower_mark_eV": -7.1, "upper_mark_eV": -0.9}, "F 2p": {"electrons_per_atom": 5.6, "centre_eV": -4.14, "lower_mark_eV": -6.4, "upper_mark_eV": -2.5}}, "shares_within_0.3_eV_of_the_valence_band_top_percent": {"O 2p": 56, "Sb 5s": 21, "Sb 5p": 11, "F 2p": 5, "Se 4p": 2, "the rest": 5}, "shares_within_0.3_eV_of_the_conduction_band_bottom_percent": {"Sb 5p": 36, "Se 4p": 31, "O 2p": 11, "F 2p": 2, "Sb 5s": 1, "the rest": 19}, "shares_of_the_highest_filled_state_percent": {"O 2p": 55, "Sb 5s": 22, "Sb 5p": 14, "F 2p": 5, "Se 4p": 1, "the rest": 3}, "shares_of_the_lowest_empty_state_percent": {"Se 4p": 38, "Sb 5p": 30, "O 2p": 6, "F 2p": 2, "Sb 5s": 1, "the rest": 22}}, "ground_state": {"method": "r²SCAN+rVV10", "program": "our DFT code", "energy_above_hull_meV_per_atom": 45, "magnetic_order": "none"}, "run_times": {"this_property": ["Our DFT code, r²SCAN+rVV10 single point with density of states (12 atoms, 96 k-points, 936-point k-mesh for the density of states): 25 s on 16 vCPUs (AMD EPYC)."]}}